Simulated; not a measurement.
{"formula": "Y3O3S", "space_group": "R-3", "property": "phonon spectrum", "method": {"name": "harmonic phonons by finite displacements in r²SCAN", "program": "The DFT code for the forces and phonopy 4.13 for the interpolation, with our own scripts for the force constants and sums", "known_error": "In our tests of r²SCAN on insulators without moments, the highest optical frequency at Γ, without any longitudinal shift, was typically 1.3% from the measured one (91 crystals) and the entropy at 298 K 1.2% (62), with nine in ten within about 6 and 4%, but one soft polar mode was 30% too low."}, "notes": ["The force constants are from frozen waves at 4 distinct wavevectors, on a superlattice that is at least 13 Å across.", "The LO–TO splitting is from Born charges and ε∞ found by perturbation theory with r²SCAN.", "The optical frequencies at Γ are without the shift of the longitudinal modes.", "The sums over the modes are given whether or not the crystal survives to each temperature, and leave out anharmonicity and thermal expansion.", "An instability between the calculated wavevectors could be missed, as could a weak one to a uniform strain.", "The Debye temperature is that of a Debye spectrum with the same mean frequency, and can lie far from the usual one, which rests on the sound waves.", "The dispersion's lines are in the reciprocal axes of the conventional cell, and run from Γ up to the wave that doubles the primitive cell. A point with * is interpolated, which is least sure for the lowest branches, and can make a real mode imaginary. At ζ = 0 the longitudinal modes have their shift for that direction.", "Wavevectors q are in the reciprocal axes of the conventional cell."], "structure": {"cell": {"a": 6.538, "c": 19.648}, "sites": [["Y", "18f", -0.0003, 0.3337, 0.427], ["O", "18f", 0.0009, 0.6695, 0.1228], ["S", "6c", 0, 0, 0.3332]], "relaxed_in": "r²SCAN", "starting_structure": "a calculated one from the Alexandria database"}, "values": {"has_imaginary_modes": false, "highest_frequency_cm-1": 555, "optical_frequencies_at_gamma_cm-1": [132, 132, 149, 149, 150, 150, 172, 175, 206, 220, 220, 220, 231, 231, 239, 240, 240, 251, 251, 270, 271, 329, 335, 337, 337, 343, 343, 381, 381, 412, 436, 436, 461, 462, 474, 503, 503, 513, 513], "highest_longitudinal_frequency_at_gamma_cm-1": 553, "frequencies_at_zone_boundary_cm-1": {"q = (0, 0, 3/2)": [73, 73, 116, 116, 120, 145, 145, 148, 148, 152, 168, 189, 211, 222, 222, 229, 229, 231, 242, 242, 247, 247, 266, 307, 335, 335, 343, 344, 345, 345, 382, 382, 435, 435, 460, 462, 474, 508, 508, 511, 511, 555], "q = (1/2, 0, 1/2)": [95, 98, 103, 109, 116, 128, 146, 155, 158, 167, 169, 171, 200, 204, 211, 218, 231, 238, 239, 248, 255, 265, 265, 275, 334, 341, 342, 353, 354, 357, 368, 391, 403, 439, 447, 451, 476, 499, 511, 522, 523, 526], "q = (0, 1/2, 1)": [101, 104, 111, 115, 120, 140, 144, 150, 155, 156, 162, 164, 205, 214, 214, 226, 231, 232, 238, 249, 251, 256, 263, 264, 338, 340, 344, 348, 354, 360, 367, 372, 400, 438, 448, 449, 478, 503, 510, 516, 525, 537]}, "dispersion_cm-1": {"(ζ, 0, 0)": {"ζ = 0": [0, 0, 0, 132, 132, 149, 150, 150, 150, 172, 175, 206, 220, 220, 231, 231, 235, 239, 240, 244, 251, 251, 270, 271, 329, 335, 337, 337, 343, 345, 381, 412, 436, 436, 461, 462, 474, 502, 503, 513, 513, 513], "ζ = 3/4*": [74, 79, 112, 130, 132, 133, 138, 146, 155, 159, 162, 184, 202, 210, 218, 231, 232, 234, 241, 245, 247, 260, 265, 279, 327, 336, 337, 343, 352, 363, 375, 393, 414, 436, 455, 461, 483, 501, 512, 514, 519, 531], "ζ = 3/2": [101, 104, 111, 115, 120, 140, 144, 150, 155, 156, 162, 164, 205, 214, 214, 226, 231, 232, 238, 249, 251, 256, 263, 264, 338, 340, 344, 348, 354, 360, 367, 372, 400, 438, 448, 449, 478, 503, 510, 516, 525, 537]}, "(ζ, ζ, 0)": {"ζ = 0": [0, 0, 0, 132, 132, 149, 150, 150, 150, 172, 175, 206, 220, 220, 231, 231, 235, 239, 240, 244, 251, 251, 270, 271, 329, 335, 337, 337, 343, 345, 381, 412, 436, 436, 461, 462, 474, 502, 503, 513, 513, 513], "ζ = 1/3*": [97, 104, 107, 112, 113, 120, 150, 152, 157, 160, 161, 171, 213, 220, 222, 223, 224, 226, 241, 247, 250, 259, 261, 269, 338, 339, 344, 348, 357, 358, 367, 390, 393, 436, 447, 450, 474, 497, 505, 519, 531, 536], "ζ = 1/2": [101, 104, 111, 115, 120, 140, 144, 150, 155, 156, 162, 164, 205, 214, 214, 226, 231, 232, 238, 249, 251, 256, 263, 264, 338, 340, 344, 348, 354, 360, 367, 372, 400, 438, 448, 449, 478, 503, 510, 516, 525, 537]}, "(0, 0, ζ)": {"ζ = 0": [0, 0, 0, 132, 132, 149, 149, 150, 150, 173, 175, 206, 220, 220, 220, 231, 231, 239, 240, 240, 251, 251, 271, 311, 329, 337, 337, 341, 343, 343, 381, 381, 436, 436, 461, 462, 474, 503, 503, 513, 513, 553], "ζ = 3/4*": [46, 46, 75, 127, 127, 146, 146, 149, 149, 153, 186, 201, 218, 221, 221, 228, 230, 230, 241, 241, 250, 250, 268, 310, 333, 336, 336, 344, 344, 345, 382, 382, 436, 436, 459, 463, 474, 505, 505, 512, 512, 554], "ζ = 3/2": [73, 73, 116, 116, 120, 145, 145, 148, 148, 152, 168, 189, 211, 222, 222, 229, 229, 231, 242, 242, 247, 247, 266, 307, 335, 335, 343, 344, 345, 345, 382, 382, 435, 435, 460, 462, 474, 508, 508, 511, 511, 555]}}, "density_of_states": {"bin_width_cm-1": 40, "percent_of_modes": [0, 2, 7, 14, 8, 13, 13, 0, 13, 7, 4, 7, 8, 5]}, "mean_frequency_cm-1": 288, "mean_frequency_by_element_cm-1": {"Y": 184, "O": 406, "S": 246}, "debye_temperature_of_the_mean_frequency_K": 553, "widest_gap_cm-1": 15, "branch_groups": [{"branches": 24, "range_cm-1": [0, 311], "kinetic_energy_percent": {"Y": 71, "S": 23}}, {"branches": 13, "range_cm-1": [326, 486], "kinetic_energy_percent": {"O": 91}}, {"branches": 5, "range_cm-1": [497, 555], "kinetic_energy_percent": {"O": 94}}], "zero_point_energy_meV_per_atom": 53.6, "vibrational_free_energy_meV_per_atom": {"50 K": 53, "100 K": 52, "200 K": 42, "298 K": 23, "600 K": -73, "1000 K": -258}, "vibrational_entropy_J_per_K_mol_atoms": {"50 K": 1.1, "100 K": 5.1, "200 K": 14.4, "298 K": 22.1, "600 K": 37.9, "1000 K": 50.3}, "isochoric_heat_capacity_J_per_K_mol_atoms": {"50 K": 2.9, "100 K": 9.3, "200 K": 17.4, "298 K": 20.9, "600 K": 23.8, "1000 K": 24.5}, "isochoric_specific_heat_at_298_K_J_per_g_K": 0.421, "mean_on_site_force_constant_N_per_m": {"Y": 209, "O": 164, "S": 121}, "rms_displacement_along_one_axis_at_298_K_Å": {"Y": 0.066, "O": 0.076, "S": 0.075}, "rms_displacement_along_one_axis_at_0_K_Å": {"Y": 0.035, "O": 0.054, "S": 0.048}, "rms_displacement_by_axis_at_298_K_Å": {"Y": {"c": 0.068, "perpendicular to c": 0.066}, "O": {"c": 0.076, "perpendicular to c": 0.076}, "S": {"c": 0.069, "perpendicular to c": 0.077}}}, "ground_state": {"method": "r²SCAN", "program": "dft", "energy_above_hull_meV_per_atom": 28, "magnetic_order": "none"}, "notes_on_the_results": {"notes": ["The zone's boundary is listed only where a wave doubles the cell. The softest mode there has 87% of its kinetic energy on Y and 13% on O, and moves the atoms mostly perpendicular to c.", "The remaining notes are on the crystal's structure and ground state.", "At its size, the gap in r²SCAN is typically 20 to 40% too narrow, by our tests, and can be under half the real one."]}, "run_times": {"this_property": ["r²SCAN single point, 64 runs: from 12 s (14 atoms, 288 k-points) to 56 s (28 atoms, 144 k-points) on 16 vCPUs (AMD EPYC), summing to 40 min.", "r²SCAN DFPT permittivity and Born charges with their ground state (14 atoms, 100 k-points, further k-points of its own for the field's response): 22 s on 16 vCPUs (AMD EPYC).", "phonopy, phonon spectrum and thermal properties from given force constants (14 atoms): 6 s on 4 vCPUs (AMD EPYC).", "phonopy, phonon density of states from given force constants (14 atoms): 4 s on 4 vCPUs (AMD EPYC).", "phonopy, phonon dispersion from given force constants (14 atoms): 2 s on 4 vCPUs (AMD EPYC).", "Together these used 11 vCPU-hours."]}}